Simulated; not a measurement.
{"formula": "MnH2Se2O8", "space_group": "P2_1/c", "property": "Bader charges", "method": {"name": "r²SCAN+U (U = 1.7 eV on Mn), with Bader's analysis of the density", "program": "our DFT code", "known_error": "In our tests on over 100 crystals, our DFT code's and VASP's mean charges of an element differed by 0.01 e in the median, and by about 0.3 e at most, in perchlorates, where our DFT code's match a calculation with all the electrons."}, "notes": ["Sites are numbered by element in the order of the structure's list, and are given only where an element's atoms differ by 0.05 e or more.", "A Bader charge is not an oxidation state: in a salt it's usually smaller, and in an alloy it also counts how the atoms share the space.", "Our own script averages the atoms' charges, and gives any maximum of the density on a bond between two like atoms of a non-metal or metalloid to those atoms.", "The remaining notes are on the crystal's structure and ground state.", "In our tests on oxides of divalent Mn or Ni, the gap in r²SCAN with a U was mostly too narrow, by up to 1.8 eV.", "r²SCAN+U can choose the wrong magnetic order, or give one to a crystal that really has none."], "values": {"mean_charges_e": {"Mn": 1.66, "H": 0.66, "Se": 2.99, "O": -1.12}, "charges_of_unlike_sites_e": {"O1": -1.15, "O2": -1.12, "O3": -1.1, "O4": -1.15, "O5": -1.12, "O6": -1.11, "O7": -1.09, "O8": -1.11}, "mean_basin_volumes_Å3": {"Mn": 9.9, "H": 1.6, "Se": 8.3, "O": 16.7}}, "structure": {"cell": {"a": 6.894, "b": 10.453, "c": 9.908, "beta": 109.96}, "sites": [["Mn", "4e", 0.1342, 0.0278, 0.3031], ["H", "4e", 0.3, 0.037, 0.8989], ["H", "4e", 0.3104, 0.7124, 0.6938], ["Se", "4e", 0.1301, 0.1805, 0.9863], ["Se", "4e", 0.3411, 0.581, 0.1477], ["O", "4e", 0.0722, 0.6325, 0.6496], ["O", "4e", 0.0941, 0.1679, 0.1389], ["O", "4e", 0.1974, 0.6029, 0.9809], ["O", "4e", 0.1997, 0.5263, 0.2399], ["O", "4e", 0.2046, 0.177, 0.4608], ["O", "4e", 0.3267, 0.0757, 0.9963], ["O", "4e", 0.4311, 0.7294, 0.2158], ["O", "4e", 0.4518, 0.5029, 0.8226]], "relaxed_in": "r²SCAN+U (U = 1.7 eV on Mn)", "starting_structure": "a measured one from the Crystallography Open Database"}, "ground_state": {"method": "r²SCAN+U", "program": "our DFT code", "energy_above_hull_meV_per_atom": 30, "magnetic_order": "antiferromagnetic"}, "notes_on_the_results": {"notes": ["The basins leave out 3% of the cell, where the density is under 0.001 electrons per bohr³."]}, "run_times": {"this_property": ["Our DFT code, r²SCAN+U single point with Bader charges (104 atoms, 30 k-points, spin-polarised): 8.6 min on 16 vCPUs (AMD EPYC)."]}}